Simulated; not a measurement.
{"formula": "Sc3Ni2In", "space_group": "P4/mmm", "property": "electric field gradients and quadrupole couplings", "method": {"name": "r²SCAN", "program": "our DFT code", "known_error": "In our tests on 74 crystals, 83 quadrupole couplings of various elements lay typically 10% from the measured ones, and within 25% four times in five, though small ones can be far off."}, "notes": ["The gradients are for atoms at rest. Vzz is the tensor's principal value of largest size. A coupling is the size of eQVzz/h, for the isotope's tabulated quadrupole moment Q (Stone, IAEA, INDC(NDS)-0833, 2021). A site's number counts its element's sites in the structure's order.", "Spin–orbit coupling is left out, which can move the gradients at and beside In. In our tests it moved some heavy elements' by next to nothing, and Bi's in Bi₂Se₃ by over half.", "The gradient at Ni is less sure than the known error says. In our repeats of gradients over 0.3 × 10²¹ V/m² that passed our other checks, our DFT code's and VASP's sizes differed by over a quarter at 17 of 48 sites of Ni and 12 of 44 of Ir, against 4% of all others."], "caution": "Some of these results are doubtful; see the notes after them.", "structure": {"cell": {"a": 3.189, "c": 10.525}, "sites": [["Sc", "1a", 0, 0, 0], ["Sc", "2g", 0, 0, 0.2935], ["Ni", "2h", 0.5, 0.5, 0.1507], ["In", "1d", 0.5, 0.5, 0.5]], "relaxed_in": "r²SCAN", "starting_structure": "a calculated one from the Alexandria database"}, "values": {"sites": {"Sc1": {"Vzz_1e21_V_per_m2": -0.48, "asymmetry": 0.0, "isotope": "45Sc", "quadrupole_coupling_size_MHz": 2.55, "highest_NQR_line_MHz": 0.545}, "Sc2": {"Vzz_1e21_V_per_m2": 0.56, "asymmetry": 0.0, "isotope": "45Sc", "quadrupole_coupling_size_MHz": 2.99, "highest_NQR_line_MHz": 0.64}, "Ni": {"Vzz_1e21_V_per_m2": 0.64, "asymmetry": 0.0, "isotope": "61Ni", "quadrupole_coupling_size_MHz": 2.51, "highest_NQR_line_MHz": 1.26}, "In": {"Vzz_1e21_V_per_m2": -7.84, "asymmetry": 0.0, "Vzz_axis": "along c", "isotope": "115In", "quadrupole_coupling_size_MHz": 146, "highest_NQR_line_MHz": 24.4}}}, "ground_state": {"method": "r²SCAN", "program": "our DFT code", "energy_above_hull_meV_per_atom": 22, "magnetic_order": "none"}, "notes_on_the_results": {"notes": ["By Löwdin's projections, In's p orbital along the axis of Vzz holds 1.04 electrons, and the two across it 0.80 each on average. These counts move charge from anions to cations, so they compare only between sites with like neighbours, and to about 0.03 electron. In our tests such counts followed large changes of a gradient, but not always those of about 10%.", "At Sc1, Sc2 and Ni, a coarser mesh of k-points may change the gradient by up to a quarter, or by 0.04 × 10²¹ V/m² where it is small."]}, "run_times": {"this_property": ["Our DFT code, r²SCAN single point with electric field gradients (6 atoms, 3,610 k-points): 15 s on 16 vCPUs (AMD EPYC).", "Our DFT code, r²SCAN single point with electric field gradients (6 atoms, 1,734 k-points): 28 s on 4 vCPUs (AMD EPYC).", "Our DFT code, r²SCAN single point (6 atoms, 864 k-points): 18 s on 4 vCPUs (AMD EPYC).", "Together these used 7.1 vCPU-minutes."]}}